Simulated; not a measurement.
{"formula": "RbSrBeBr5", "space_group": "C2/c", "property": "effective masses", "method": {"name": "r²SCAN+rVV10 without spin–orbit coupling or phonons, as the bare bands' conductivity masses, averaged over each edge's carriers at 300 K", "program": "The DFT code and BoltzTraP2 26.3.1", "known_error": "We have no test on bands as narrow as its holes', whose masses depend strongly on the functional, and whose real carriers often hop as small polarons, while in our tests the electrons' masses of 12 semiconductors were 8% off HSE06's."}, "notes": ["A carrier's mass is the harmonic mean over directions.", "The distance to the next band is the least at one k-point, among the states within 0.1 eV of the edge.", "Coordinates of k are in the reciprocal axes of the conventional cell.", "The remaining notes are on the crystal's structure and ground state.", "The gap of a halide in r²SCAN+rVV10 is typically 25 to 35% too narrow, by our tests."], "caution": "Some of these results are doubtful; see the notes after them.", "values": {"electron_mass_mₑ": 0.4, "electron_masses_by_direction_mₑ": {"along b": 0.37, "normal to the bc plane": 0.39, "along c": 0.44}, "electron_density_of_states_mass_mₑ": 0.39, "effective_density_of_conduction_states_at_300_K_per_cm3": 6.1e+18, "conduction_bottom_at": "Γ", "distance_to_the_next_conduction_band_eV": 0.61, "hole_mass_mₑ": 4.6, "hole_masses_by_direction_mₑ": {"at 15° from the normal to the bc plane": 2.3, "at 15° from c": 7.1, "along b": 12}, "hole_density_of_states_mass_mₑ": 5.2, "effective_density_of_valence_states_at_300_K_per_cm3": 3e+20, "valence_top_at": "zone-boundary point k = (0, 1, 0)", "distance_to_the_next_valence_band_eV": 0.0}, "structure": {"cell": {"a": 9.397, "b": 12.641, "c": 10.192, "beta": 114.29}, "sites": [["Rb", "4e", 0, 0.3629, 0.25], ["Sr", "4a", 0, 0, 0], ["Be", "4e", 0, 0.6888, 0.25], ["Br", "4e", 0, 0.1071, 0.25], ["Br", "8f", 0.122, 0.2142, 0.6498], ["Br", "8f", 0.165, 0.4114, 0.9257]], "relaxed_in": "r²SCAN+rVV10", "starting_structure": "a calculated one from the Alexandria database"}, "ground_state": {"method": "r²SCAN+rVV10", "program": "dft", "energy_above_hull_meV_per_atom": 72, "magnetic_order": "none"}, "notes_on_the_results": {"notes": ["With spin–orbit coupling the valence top is at Γ, so the holes' masses may differ from these."]}, "run_times": {"this_property": ["r²SCAN+rVV10 single point with band energies, 6 runs (16 atoms, 3×3×3 k-mesh): from 9 s (bands at 32 k-points) to 36 s (bands at 320 k-points) on 16 vCPUs (Intel Xeon), summing to 2.3 min.", "BoltzTraP2, band interpolation and Boltzmann transport (16 atoms, 11 bands, 533 irreducible k-points): 12 s on 4 vCPUs (AMD EPYC).", "Together these used 38 vCPU-minutes."]}}